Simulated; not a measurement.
{"formula": "KOH·H2O", "space_group": "P2_1/c", "property": "infrared spectrum", "method": {"name": "r²SCAN, from the harmonic vibrations at Γ and the Born charges", "program": "dft", "known_error": "In our tests of r²SCAN on 200 measured infrared and Raman lines of 41 crystals, half of the frequencies were within 1.6% and nine in ten within 7%, soft ones worst, but no intensity was compared with a measurement."}, "notes": ["By symmetry, the optical modes are 18Ag + 18Bg, seen in Raman spectra alone; and 17Au + 16Bu, seen in infrared spectra alone.", "Only a few kinds of bond are examined in naming a mode's motion, so it may also stretch others.", "The lines are at their harmonic, transverse frequencies. Stability away from Γ wasn't calculated. Intensities are areas, averaged over directions and for a mole of the formula as it's written. A relative one has the largest as 100, and is null where symmetry forbids the line. Brackets give the direction of the field that is absorbed. Only the main shares of the kinetic energy are given.", "The remaining notes are on the crystal's structure and ground state.", "The gap in r²SCAN is typically 20 to 30% too narrow, by our tests."], "caution": "Some of these results are doubtful; see the notes after them.", "values": {"infrared_active_lines": 33, "strongest_line_cm-1": 2630, "its_intensity_km_per_mol": 3269, "total_intensity_km_per_mol": 6480, "highest_polar_longitudinal_frequency_cm-1": 3683, "lines": [{"frequency_cm-1": 62, "symmetry": "Ag", "relative_intensity": null, "raman_active": true, "kinetic_energy": "K 56%, O 41%"}, {"frequency_cm-1": 73, "symmetry": "Bu (⊥ b)", "relative_intensity": 0, "raman_active": false, "kinetic_energy": "K 69%, O 29%"}, {"frequency_cm-1": 74, "symmetry": "Bg", "relative_intensity": null, "raman_active": true, "kinetic_energy": "O 50%, K 46%"}, {"frequency_cm-1": 84, "symmetry": "Ag", "relative_intensity": null, "raman_active": true, "kinetic_energy": "K 66%, O 32%"}, {"frequency_cm-1": 86, "symmetry": "Ag", "relative_intensity": null, "raman_active": true, "kinetic_energy": "K 56%, O 41%"}, {"frequency_cm-1": 94, "symmetry": "Au (∥ b)", "relative_intensity": 0, "raman_active": false, "kinetic_energy": "K 51%, O 47%"}, {"frequency_cm-1": 102, "symmetry": "Bg", "relative_intensity": null, "raman_active": true, "kinetic_energy": "K 70%, O 28%"}, {"frequency_cm-1": 103, "symmetry": "Ag", "relative_intensity": null, "raman_active": true, "kinetic_energy": "O 86%", "motion": "shifts OH groups"}, {"frequency_cm-1": 105, "symmetry": "Au (∥ b)", "relative_intensity": 0, "raman_active": false, "kinetic_energy": "K 59%, O 40%"}, {"frequency_cm-1": 116, "symmetry": "Bg", "relative_intensity": null, "raman_active": true, "kinetic_energy": "K 92%"}, {"frequency_cm-1": 134, "symmetry": "Bg", "relative_intensity": null, "raman_active": true, "kinetic_energy": "O 58%, K 39%"}, {"frequency_cm-1": 139, "symmetry": "Au (∥ b)", "relative_intensity": 0, "raman_active": false, "kinetic_energy": "O 63%, K 34%"}, {"frequency_cm-1": 141, "symmetry": "Ag", "relative_intensity": null, "raman_active": true, "kinetic_energy": "O 51%, K 45%"}, {"frequency_cm-1": 142, "symmetry": "Bu (⊥ b)", "relative_intensity": 2, "raman_active": false, "kinetic_energy": "O 49%, K 47%"}, {"frequency_cm-1": 149, "symmetry": "Au (∥ b)", "relative_intensity": 0, "raman_active": false, "kinetic_energy": "O 63%, K 34%"}, {"frequency_cm-1": 159, "symmetry": "Bu (⊥ b)", "relative_intensity": 3, "raman_active": false, "kinetic_energy": "O 51%, K 46%"}, {"frequency_cm-1": 161, "symmetry": "Bg", "relative_intensity": null, "raman_active": true, "kinetic_energy": "O 78%, K 17%"}, {"frequency_cm-1": 168, "symmetry": "Au (∥ b)", "relative_intensity": 1, "raman_active": false, "kinetic_energy": "O 64%, K 34%"}, {"frequency_cm-1": 169, "symmetry": "Ag", "relative_intensity": null, "raman_active": true, "kinetic_energy": "O 58%, K 39%"}, {"frequency_cm-1": 171, "symmetry": "Ag", "relative_intensity": null, "raman_active": true, "kinetic_energy": "O 71%, K 27%", "motion": "shifts H₂O groups"}, {"frequency_cm-1": 172, "symmetry": "Bu (⊥ b)", "relative_intensity": 0, "raman_active": false, "kinetic_energy": "O 68%, K 30%", "motion": "shifts H₂O groups"}, {"frequency_cm-1": 173, "symmetry": "Au (∥ b)", "relative_intensity": 0, "raman_active": false, "kinetic_energy": "O 65%, K 33%"}, {"frequency_cm-1": 177, "symmetry": "Bg", "relative_intensity": null, "raman_active": true, "kinetic_energy": "O 71%, K 27%", "motion": "shifts H₂O groups"}, {"frequency_cm-1": 222, "symmetry": "Bg", "relative_intensity": null, "raman_active": true, "kinetic_energy": "O 85%", "motion": "shifts OH groups"}, {"frequency_cm-1": 243, "symmetry": "Bu (⊥ b)", "relative_intensity": 0, "raman_active": false, "kinetic_energy": "O 90%", "motion": "shifts OH groups"}, {"frequency_cm-1": 274, "symmetry": "Ag", "relative_intensity": null, "raman_active": true, "kinetic_energy": "O 91%"}, {"frequency_cm-1": 276, "symmetry": "Bu (⊥ b)", "relative_intensity": 6, "raman_active": false, "kinetic_energy": "O 91%"}, {"frequency_cm-1": 324, "symmetry": "Au (∥ b)", "relative_intensity": 0, "raman_active": false, "kinetic_energy": "O 90%", "motion": "shifts H₂O groups"}, {"frequency_cm-1": 347, "symmetry": "Ag", "relative_intensity": null, "raman_active": true, "kinetic_energy": "O 93%"}, {"frequency_cm-1": 355, "symmetry": "Bg", "relative_intensity": null, "raman_active": true, "kinetic_energy": "O 90%", "motion": "shifts OH groups"}, {"frequency_cm-1": 356, "symmetry": "Au (∥ b)", "relative_intensity": 0, "raman_active": false, "kinetic_energy": "O 93%"}, {"frequency_cm-1": 375, "symmetry": "Bg", "relative_intensity": null, "raman_active": true, "kinetic_energy": "O 90%", "motion": "shifts OH groups"}, {"frequency_cm-1": 378, "symmetry": "Bu (⊥ b)", "relative_intensity": 0, "raman_active": false, "kinetic_energy": "O 92%"}, {"frequency_cm-1": 678, "symmetry": "Bg", "relative_intensity": null, "raman_active": true, "kinetic_energy": "H 93%", "motion": "turns OH groups"}, {"frequency_cm-1": 681, "symmetry": "Bu (⊥ b)", "relative_intensity": 2, "raman_active": false, "kinetic_energy": "H 94%", "motion": "turns OH groups"}, {"frequency_cm-1": 706, "symmetry": "Bu (⊥ b)", "relative_intensity": 2, "raman_active": false, "kinetic_energy": "H 97%", "motion": "turns OH groups"}, {"frequency_cm-1": 725, "symmetry": "Ag", "relative_intensity": null, "raman_active": true, "kinetic_energy": "H 99%", "motion": "turns OH groups"}, {"frequency_cm-1": 725, "symmetry": "Bg", "relative_intensity": null, "raman_active": true, "kinetic_energy": "H 95%", "motion": "turns OH groups"}, {"frequency_cm-1": 728, "symmetry": "Au (∥ b)", "relative_intensity": 0, "raman_active": false, "kinetic_energy": "H 99%", "motion": "turns OH groups"}, {"frequency_cm-1": 763, "symmetry": "Ag", "relative_intensity": null, "raman_active": true, "kinetic_energy": "H 98%", "motion": "turns OH groups"}, {"frequency_cm-1": 775, "symmetry": "Au (∥ b)", "relative_intensity": 0, "raman_active": false, "kinetic_energy": "H 100%", "motion": "turns OH groups"}, {"frequency_cm-1": 901, "symmetry": "Bu (⊥ b)", "relative_intensity": 3, "raman_active": false, "kinetic_energy": "H 98%", "motion": "turns H₂O groups"}, {"frequency_cm-1": 907, "symmetry": "Ag", "relative_intensity": null, "raman_active": true, "kinetic_energy": "H 98%", "motion": "turns H₂O groups"}, {"frequency_cm-1": 968, "symmetry": "Au (∥ b)", "relative_intensity": 0, "raman_active": false, "kinetic_energy": "H 98%", "motion": "turns H₂O groups"}, {"frequency_cm-1": 971, "symmetry": "Bg", "relative_intensity": null, "raman_active": true, "kinetic_energy": "H 98%", "motion": "turns H₂O groups"}, {"frequency_cm-1": 1097, "symmetry": "Bu (⊥ b)", "relative_intensity": 0, "raman_active": false, "kinetic_energy": "H 96%", "motion": "turns H₂O groups"}, {"frequency_cm-1": 1097, "symmetry": "Bg", "relative_intensity": null, "raman_active": true, "kinetic_energy": "H 98%", "motion": "turns H₂O groups"}, {"frequency_cm-1": 1122, "symmetry": "Bu (⊥ b)", "relative_intensity": 0, "raman_active": false, "kinetic_energy": "H 98%", "motion": "turns H₂O groups"}, {"frequency_cm-1": 1130, "symmetry": "Bg", "relative_intensity": null, "raman_active": true, "kinetic_energy": "H 95%", "motion": "turns H₂O groups"}, {"frequency_cm-1": 1136, "symmetry": "Au (∥ b)", "relative_intensity": 1, "raman_active": false, "kinetic_energy": "H 98%", "motion": "turns H₂O groups"}, {"frequency_cm-1": 1148, "symmetry": "Ag", "relative_intensity": null, "raman_active": true, "kinetic_energy": "H 98%", "motion": "turns H₂O groups"}, {"frequency_cm-1": 1154, "symmetry": "Au (∥ b)", "relative_intensity": 5, "raman_active": false, "kinetic_energy": "H 96%", "motion": "turns H₂O groups"}, {"frequency_cm-1": 1179, "symmetry": "Ag", "relative_intensity": null, "raman_active": true, "kinetic_energy": "H 96%", "motion": "turns H₂O groups"}, {"frequency_cm-1": 1690, "symmetry": "Au (∥ b)", "relative_intensity": 0, "raman_active": false, "kinetic_energy": "H 95%", "motion": "bends H₂O groups"}, {"frequency_cm-1": 1692, "symmetry": "Bg", "relative_intensity": null, "raman_active": true, "kinetic_energy": "H 95%", "motion": "bends H₂O groups"}, {"frequency_cm-1": 1732, "symmetry": "Bu (⊥ b)", "relative_intensity": 2, "raman_active": false, "kinetic_energy": "H 95%", "motion": "bends H₂O groups"}, {"frequency_cm-1": 1737, "symmetry": "Ag", "relative_intensity": null, "raman_active": true, "kinetic_energy": "H 95%", "motion": "bends H₂O groups"}, {"frequency_cm-1": 2630, "symmetry": "Bu (⊥ b)", "relative_intensity": 100, "raman_active": false, "kinetic_energy": "H 90%", "motion": "stretches O–H antisymmetrically"}, {"frequency_cm-1": 2632, "symmetry": "Ag", "relative_intensity": null, "raman_active": true, "kinetic_energy": "H 90%", "motion": "stretches O–H antisymmetrically"}, {"frequency_cm-1": 2762, "symmetry": "Bg", "relative_intensity": null, "raman_active": true, "kinetic_energy": "H 93%", "motion": "stretches O–H"}, {"frequency_cm-1": 2780, "symmetry": "Au (∥ b)", "relative_intensity": 0, "raman_active": false, "kinetic_energy": "H 95%", "motion": "stretches O–H symmetrically"}, {"frequency_cm-1": 2812, "symmetry": "Bg", "relative_intensity": null, "raman_active": true, "kinetic_energy": "H 93%", "motion": "stretches O–H"}, {"frequency_cm-1": 2845, "symmetry": "Bu (⊥ b)", "relative_intensity": 45, "raman_active": false, "kinetic_energy": "H 96%", "motion": "stretches O–H symmetrically"}, {"frequency_cm-1": 2872, "symmetry": "Au (∥ b)", "relative_intensity": 11, "raman_active": false, "kinetic_energy": "H 91%", "motion": "stretches O–H antisymmetrically"}, {"frequency_cm-1": 2876, "symmetry": "Ag", "relative_intensity": null, "raman_active": true, "kinetic_energy": "H 96%", "motion": "stretches O–H symmetrically"}, {"frequency_cm-1": 3638, "symmetry": "Au (∥ b)", "relative_intensity": 12, "raman_active": false, "kinetic_energy": "H 94%", "motion": "stretches O–H"}, {"frequency_cm-1": 3638, "symmetry": "Ag", "relative_intensity": null, "raman_active": true, "kinetic_energy": "H 94%", "motion": "stretches O–H"}, {"frequency_cm-1": 3682, "symmetry": "Bg", "relative_intensity": null, "raman_active": true, "kinetic_energy": "H 94%", "motion": "stretches O–H"}, {"frequency_cm-1": 3682, "symmetry": "Bu (⊥ b)", "relative_intensity": 0, "raman_active": false, "kinetic_energy": "H 94%", "motion": "stretches O–H"}]}, "structure": {"cell": {"a": 5.817, "b": 5.734, "c": 7.827, "beta": 109.53}, "sites": [["K", "4e", 0.2031, 0.2448, 0.4248], ["O", "4e", 0.1552, 0.7438, 0.4142], ["O", "4e", 0.4448, 0.6368, 0.7372], ["H", "4e", 0.269, 0.701, 0.5399], ["H", "4e", 0.2685, 0.7089, 0.8462], ["H", "4e", 0.488, 0.0271, 0.2469]], "relaxed_in": "r²SCAN", "starting_structure": "a calculated one from the Materials Project"}, "ground_state": {"method": "r²SCAN", "program": "dft", "energy_above_hull_meV_per_atom": 0, "magnetic_order": "none"}, "notes_on_the_results": {"notes": ["The Born charges, as means over directions and each element's atoms, are 1.15 for K, −1.45 for O and 0.58 for H. A line's dipole needn't follow from the mean Born charges, since their principal values run from −1.94 to −0.99 for O and from 0.20 to 1.60 for H.", "A proton lies in a short hydrogen bond, which harmonic vibrations describe poorly."]}, "run_times": {"this_property": ["r²SCAN DFPT Γ-point phonons, permittivity and Born charges with their ground state (24 atoms, 36 k-points, further k-points of its own for the field's response): 30 s on 16 vCPUs (AMD EPYC)."]}}